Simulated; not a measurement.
{"fragment": "CH3C(CH)CH2", "formula": "C4H6", "face": "η₂-CuAl(001)", "about": "Part of a network of reactions for the thermal atomic layer deposition of CuAl on itself. The slab was cut from the crystal at rev-vdW-DF2's lattice (a = 12.064, b = 4.085, c = 6.914 Å), and is 11.3 Å thick, with its lowest 70% of atoms held and Al and Cu outermost. That cell is monoclinic, with β = 124.9°. In rev-vdW-DF2 it had the lowest surface energy of 43 endings of 6 low-index faces that aren't polar, each in its smallest cell, at chemical potentials midway between those of the film's equilibria with its two neighbouring solids. In rev-vdW-DF2's tests of this slab with Cl, CO and an adatom, a finer k-mesh than the energies' moved an energy of adsorption by up to 0.02 eV (1.6%), a wider cell (where the site was the same) by 0.01 eV (1.1%), and more held layers by 0.05 eV (3.6%), where the percentages are of those energies' mean size. The film is taken to be this form of the crystal, though it may grow in another, or be amorphous.", "method": "Plane-wave PAW DFT. rev-vdW-DF2 made the structures and vibrations, from starts that learned potentials proposed, and r²SCAN+rVV10, optB88-vdW and RPBE are single points on those structures. optB88-vdW is close kin to rev-vdW-DF2, so their agreement shows little, and RPBE has no dispersion, so it binds large fragments too weakly. A star marks what is adsorbed. Each fragment is alone in its cell on a clean face, where a film that grows is crowded and rough. Energies are electronic, with no zero-point energy unless they say so. The slab is Al60Cu55, with its lowest 80 atoms held, in a cell of 1.23 nm² by 30 Å, with a dipole correction. Its k-mesh is 2×2 shifted for structures and 3×3 shifted for energies, which are extrapolated from a Gaussian smearing of 0.2 eV. Each energy had a search for lower electronic states. rev-vdW-DF2's also tested for a magnet, and the other methods have spin only where it found one. Free molecules and solids were relaxed in rev-vdW-DF2 too, in cells and meshes of their own, and each method has one cutoff for them and the slab. Atoms count as bonded within 1.22 times the sum of their covalent radii plus 0.1 Å, and hollows of different stacking aren't told apart. Wavenumbers are with the slab held still, so by the reduced mass the stretch of a bond to one of its atoms is too low, by up to about half where that atom is much the lighter.", "search": "The learned potential PET-MAD relaxed 112 starts, which were made by docking it at random sites. It then tried 64 changes to the lowest. Another learned potential relaxed 144 more starts. DFT relaxed 5 of the proposed structures.", "known_errors": ["Against 9 binding energies of H, O and small molecules on Ru, Rh and Ir, derived from measurements, the mean absolute error was 0.33 eV (29% of the mean size) in rev-vdW-DF2, 0.49 (43%) in r²SCAN+rVV10, 0.33 (29%) in optB88-vdW and 0.29 (25%) in RPBE. In rev-vdW-DF2, all of them were too strong. RPBE's error is mostly that of NH₃ and two alkanes, which it binds too weakly or not at all. In rev-vdW-DF2, 7 differences between them of over 0.2 eV (0.61 on average) were 25% off, and 100% had the right sign. So rev-vdW-DF2 missed our pass mark (0.2 eV and 25%, with differences under 50% off and 85% right in sign). Trends between faces are barely tested. No measured case had a halogen, a precursor or a large ligand, or was on Mo or a compound.", "A random 75 early fragments were searched again, about three times as hard and from another seed. In rev-vdW-DF2 that found a state over 0.1 eV lower (3% of a mean formation energy) in 6 of them, by at most 0.8 eV. The larger ones among them had had about 50 to 65 starts on PET-MAD, where later ones have 112."], "formation_energy_eV": {"reaction": "4 CH4(g) → CH3C(CH)CH2* + 5 H2(g)", "rev-vdW-DF2": 2.97, "r²SCAN+rVV10": 3.49, "optB88-vdW": 2.81, "RPBE": 4.13, "range": "1.32 eV, 39% of their mean size (0.68 eV without RPBE)", "signs": "agree"}, "in_rev-vdW-DF2": {"bonded": "C to 2 Al; C to 1 Al", "bonds_to_the_slab_Å": {"C1–Al(s)": [2.03, 2.35], "C4–Al(s)": [2.09]}, "own_bonds_Å": {"C1–C3": 1.4, "C3–C4": 1.45, "C3–C7": 1.5}, "bader_charge_e": -1.46, "bader_charges_e": {"C1": -0.97, "C3": -0.0, "C4": -0.55, "C7": 0.01}, "work_function_eV": {"clean": 4.09, "with_it": 3.89}, "largest_move_of_a_slab_atom_Å": 0.51, "poses_and_their_eV_above_it_on_the_structures_mesh": [["C to 2 Al; C to 1 Al", 0.0], ["C to 2 Al; C to 1 Al", 0.03], ["C to 2 Al; C to 1 Al", 0.09], ["C to 1 Al and 1 Cu; C to 1 Al", 0.33]], "structure_Å": "C1 0.00 0.00 1.72; H2 0.94 -0.31 2.21; C3 -1.16 -0.27 2.45; C4 -2.42 0.38 2.16; H5 -2.32 1.47 2.01; H6 -3.23 0.15 2.86; C7 -1.19 -1.36 3.49; H8 -1.88 -2.16 3.16; H9 -1.58 -0.99 4.45; H10 -0.20 -1.81 3.65; Al(s) 0.11 1.35 0.21; Al(s) 0.22 -1.81 0.24; Al(s) -3.13 -0.07 0.24"}, "run_times": ["a search for a fragment's poses with the learned potential PET-MAD (125 atoms): 791 s on 16 vCPUs (Intel Xeon).", "relaxations with a learned potential, and not DFT (125 atoms): 11 s on one shared H100.", "rev-vdW-DF2 relaxation of a slab, 6 runs (115 to 125 atoms): 109 to 311 s each on 16 vCPUs (AMD EPYC, Intel Xeon).", "rev-vdW-DF2 single point on a slab, with a search for lower electronic states, 3 runs (115 to 125 atoms): 36 to 551 s each on 16 vCPUs (AMD EPYC, Intel Xeon).", "r²SCAN+rVV10 single point on a slab, with a search for lower electronic states, 2 runs (115 to 125 atoms): 207 to 228 s each on 16 vCPUs (AMD EPYC).", "optB88-vdW single point on a slab, with a search for lower electronic states, 2 runs (115 to 125 atoms): 89 to 135 s each on 16 vCPUs (AMD EPYC, Intel Xeon).", "RPBE single point on a slab, with a search for lower electronic states, 2 runs (115 to 125 atoms): 85 to 237 s each on 16 vCPUs (AMD EPYC, Intel Xeon).", "rev-vdW-DF2 force constants of an adsorbate by finite differences in the DFT code, 2 runs (125 atoms): 1,087 to 2,034 s each on 16 vCPUs (AMD EPYC, Intel Xeon)."]}